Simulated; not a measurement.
{"formula": "TaCoNiZn", "space_group": "F-43m", "property": "orbital make-up of the electronic states", "method": {"name": "r²SCAN, with Löwdin's projections of the states", "program": "our DFT code", "known_error": "In our tests on 61 crystals, our DFT code and VASP agreed within 0.05 eV on a centre and 1 point on a share nine times in ten, but another choice of orbitals often changes a share by 10 to 60% of itself, and typically moves a centre by 0.1 eV, or by 0.3 for an early metal's d and 0.7 for a metal's p."}, "notes": ["Our DFT code projects the states on free atoms' orbitals, made orthogonal by Löwdin's method, and our own script averages over energy, so counts and shares are approximate.", "A shell's centre is the mean energy of the middle 80% of its filled states, over all its element's atoms, and its marks are the means around their 10% and 90% points. Its count includes its share of the bonds, so a formally empty shell has one too.", "In our tests against measurement (in arXiv:1505.05245 and arXiv:2007.11150), r²SCAN put the d states of Zn and Cd 1.6 to 3.2 eV too high.", "Energies are from the Fermi level, and states are counted down to −12 eV, or −17 for Ta 5d and Zn 3d. A shell may have gaps between its marks, so its centre is a mean and needn't be a level. Weight in a distant band can pull a mark far out, and the centre too.", "Densities of states are of both spins, and are converged to about 5%, except beside narrow peaks and in dips. Those at the Fermi level are averaged over about 0.1 eV, so beside a steep edge they take in its tail.", "The rest of the states lies in shells that aren't named, such as most elements' outer s, or in no orbital, as between the atoms. Most metals' empty p shells aren't projected on, so their neighbours' counts and shares take in part of that weight.", "These states are calculated without spin–orbit coupling, which would split Ta 5d.", "The remaining notes are on the crystal's structure and ground state.", "r²SCAN puts the magnetic metals Cr, Fe and Co too low in energy beside many of their compounds, so one that has been made can seem unstable, most of all where that element is among its competing phases.", "r²SCAN can give a metal moments that are too large, or that the real one lacks, and can choose the wrong order."], "structure": {"cell": {"a": 5.916}, "sites": [["Ta", "4a", 0, 0, 0], ["Co", "4c", 0.25, 0.25, 0.25], ["Ni", "4d", 0.75, 0.75, 0.75], ["Zn", "4b", 0.5, 0.5, 0.5]], "relaxed_in": "r²SCAN", "starting_structure": "a calculated one from the Open Quantum Materials Database"}, "values": {"filled_shells": {"Ta 5d": {"electrons_per_atom": 4.4, "centre_eV": -3.02, "lower_mark_eV": -5.9, "upper_mark_eV": -0.7}, "Co 3d": {"electrons_per_atom": 7.8, "centre_eV": -2.59, "lower_mark_eV": -4.3, "upper_mark_eV": -1.2}, "Ni 3d": {"electrons_per_atom": 8.8, "centre_eV": -2.77, "lower_mark_eV": -4.1, "upper_mark_eV": -1.5}, "Zn 3d": {"electrons_per_atom": 9.9, "centre_eV": -7.4, "lower_mark_eV": -7.6, "upper_mark_eV": -6.8}}, "states_at_the_fermi_level_per_eV_per_atom": 0.2, "mean_states_per_eV_per_atom_in_ranges_from_the_fermi_level": {"−1.5 to 0 eV": 0.69, "−0.3 to 0 eV": 0.24, "0 to 0.3 eV": 0.29, "0 to 1.5 eV": 0.49}, "shares_at_the_fermi_level_percent": {"Ta 5d": 46, "Ni 3d": 23, "Co 3d": 12, "Zn 3d": 1, "the rest": 18}, "states_at_the_fermi_level_per_eV_per_atom_of_its_element": {"Ta 5d": 0.38, "Co 3d": 0.1, "Ni 3d": 0.19, "Zn 3d": 0.007}}, "ground_state": {"method": "r²SCAN", "program": "our DFT code", "energy_above_hull_meV_per_atom": 11, "magnetic_order": "ferromagnetic"}, "notes_on_the_results": {"notes": ["Within 1.5 eV of the Fermi level the density of states, per eV and atom and averaged over about 0.1 eV, is highest (1.46) at −1.25 eV. Within 1.5 eV of the Fermi level it is lowest (0.17) at +1.35 eV."]}, "run_times": {"this_property": ["Our DFT code, r²SCAN single point with density of states (4 atoms, 10×10×10 k-mesh, 19×19×19 k-mesh for the density of states, spin-polarised): 62 s on 4 vCPUs (Intel Xeon)."]}}